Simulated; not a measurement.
{"material": "amorphous Hf₄₆Al₃₀Si₂₄ oxide", "family": "amorphous high-κ oxides", "design": {"base": "Hf", "second": "Al", "second_percent": 30, "third": "Si", "third_percent": 24, "fourth": null, "fourth_percent": 0, "nitrogen": 0}, "nominal_atomic_percent": {"Al": 10.53, "Hf": 16.14, "O": 64.91, "Si": 8.42}, "method": "The learned potential PET-MAD-S 1.6 cooled 6 melts of about 99 atoms (starting temperature 3900 to 4500 K) at 86 to 99 K/ps, with its pressure corrected to DFT's, to 45% of their starting temperature, and then to 300 K in a few ps. r²SCAN+rVV10 then relaxed each glass's atoms and volume at 0 K. Springs kept the hot anions from pairing. So fast a quench leaves more disorder than a real glass has, and the composition may really crystallise or unmix. VASP then calculated the cells in r²SCAN+rVV10 at one k-point, without spin. A cell counts as relaxed if no force is over 0.15 eV/Å. A learned potential proposes how the ions follow a strain or a field, and directions in which it slides are pinned. That can leave one cell's modulus a fifth too high. The moduli are Voigt's averages, an upper bound. Neighbours are counted within 1.32 times the cation's usual distance to its three nearest anions, and their means are over the cations. The mean bond length averages each kind of bond's median. The formation energy is from the elements' crystals and molecules, whose runs had their own cutoff and k-meshes, with no correction. The electrons' responses are plain r²SCAN's. The spectrum is of independent electrons on a finer mesh, with the empty bands raised by HSE06's shift. Tauc's line is fitted where α is 30,000 to 200,000 per cm, and no gap is given where it ends well below the cells' lowest transitions. The index is at 633 nm, from ε∞ in a finite field, with that spectrum's dispersion.", "check_against_measurements": {"summary": "Against measurements on dense films and bulk glasses of oxides and oxynitrides, this method's mean error, and its root-mean-square error in a change, were: density 1% low and 5% (45 cases); Young's modulus 18% low and 21% (29 cases); index 1% high and 3% (34 cases); dielectric constant κ 3% low and 37% (76 cases); Tauc gap 13% low and 23% (31 cases, and 1 with no value). Over amorphous materials of all sorts, they were 1% high and 2% for 50 bond lengths, and 1% high and 13% for 53 coordination numbers. No formation energy or thermal conductivity was compared.", "properties": {"density": {"bar": "met", "least_change_taken_as_resolved": "12%"}, "Young's modulus": {"bar": "missed, with an error in a change of 21% (23% among films), against a bar of 11% and 64% for predicting no change", "least_change_taken_as_resolved": "26%"}, "refractive index": {"bar": "missed, with an error in a change of 4.1% among films, against a bar of 3.5% and 19% for predicting no change", "least_change_taken_as_resolved": "7%"}, "dielectric constant κ": {"bar": "missed, with an error in a change of 37% (45% among films), against a bar of 15% and 90% for predicting no change", "least_change_taken_as_resolved": "57%"}, "Tauc gap": {"bar": "missed, with an error in a change of 23%, against a bar of 9% and 39% for predicting no change", "least_change_taken_as_resolved": "26%"}, "mean bond length": {"bar": "missed, with an error in a change of 2.7% among films, against a bar of 2% and 22% for predicting no change", "least_change_taken_as_resolved": "4%"}, "mean coordination number": {"bar": "missed, with an error in a change of 13% (15% among films), against a bar of 10% and 69% for predicting no change", "least_change_taken_as_resolved": "17%"}}}, "density_g_per_cm3": {"mean": 6.105, "standard_error": 0.084, "cells": 6}, "youngs_modulus_gpa": {"mean": 129.231, "standard_error": 6.328, "cells": 6}, "refractive_index": {"mean": 1.848, "standard_error": 0.016, "cells": 4}, "static_dielectric_constant": {"mean": 11.769, "standard_error": 0.566, "cells": 4}, "tauc_gap_ev": {"mean": 5.832, "standard_error": 0.08, "cells": 4}, "mean_coordination": {"mean": 5.284, "standard_error": 0.025, "cells": 6}, "mean_bond_length_angstrom": {"mean": 1.946, "standard_error": 0.003, "cells": 6}, "formation_energy_ev_per_atom": {"mean": -3.369, "standard_error": 0.006, "cells": 6}, "reuss_lower_bound_on_youngs_modulus_gpa": 113.893, "neighbours": {"Al": {"O": {"number": 4.581, "median_distance_angstrom": 1.809}}, "Hf": {"O": {"number": 6.354, "median_distance_angstrom": 2.114}}, "O": {"Al": {"number": 0.738, "median_distance_angstrom": 1.809}, "Hf": {"number": 1.584, "median_distance_angstrom": 2.114}, "Si": {"number": 0.532, "median_distance_angstrom": 1.634}}, "Si": {"O": {"number": 4.1, "median_distance_angstrom": 1.634}}}, "spectrum": {"note": "Near and below the gap it includes the defect states that so fast a quench leaves.", "photon_energy_ev": [4.8, 5.3, 5.8, 6.3, 6.8, 7.3, 7.8, 8.3, 8.8], "epsilon_2": [0.0, 0.004, 0.021, 0.213, 0.707, 1.673, 2.52, 3.088, 3.391]}, "notes_on_the_results": {"remarks": ["HSE06's highest filled and lowest empty levels at Γ, which may be a defect's, lie 5.51, 5.91, 5.49, 5.02 eV apart in the cells. It puts the six levels on each side of the gap 1.16 eV further apart, on average, than r²SCAN does.", "Tauc's line is fitted to the cells' mean r²SCAN spectrum of independent electrons, raised by that much, where α is 30,000 to 200,000 cm⁻¹. α first reaches 10,000 cm⁻¹ at 6.05 eV and 100,000 cm⁻¹ at 6.80 eV.", "The cells' own indices are 1.869, 1.813, 1.829, 1.879, and those cells' mean density is 6.125 g/cm³."]}, "run_times": ["melt and quench on the learned potential PET-MAD-S 1.6 (with VASP's single points, to correct its pressure), 6 runs (97 to 102 atoms): 6,337 to 9,106 s each on 4 vCPUs (AMD EPYC).", "r²SCAN+rVV10 relaxation in VASP, 6 runs (97 to 102 atoms): 347 to 2,304 s each on 16 vCPUs (AMD EPYC).", "r²SCAN response to a field in VASP, 4 runs (97 to 102 atoms): 776 to 2,082 s each on 16 vCPUs (AMD EPYC, Intel Xeon).", "r²SCAN+rVV10 force constants in VASP, 4 runs (97 to 102 atoms): 607 to 708 s each on 16 vCPUs (AMD EPYC).", "r²SCAN+rVV10 elastic constants in VASP, 6 runs (97 to 102 atoms): 902 to 1,260 s each on 16 vCPUs (AMD EPYC).", "HSE06 levels in VASP, 4 runs (97 to 102 atoms): 180 to 250 s each on 16 vCPUs (AMD EPYC).", "r²SCAN optical spectrum in VASP, 4 runs (97 to 102 atoms): 589 to 677 s each on 16 vCPUs (AMD EPYC, Intel Xeon).", "r²SCAN response to a field in VASP (again, by damped steps, as the Born charges had missed their sum rule) (100 atoms): 2,963 s on 16 vCPUs (AMD EPYC)."]}